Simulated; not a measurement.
{"formula": "NbMnGe", "space_group": "P-62m", "property": "phonon-limited electrical resistivity", "method": {"name": "An attempt at harmonic phonons and their coupling to each spin's electrons by linear response in PBEsol, without spin–orbit coupling", "program": "dft", "known_error": "It leaves out magnons and disorder of the spins, and in our tests it gave 0.24 to 0.79 times the measured resistivities of seven magnets that are ordered at 300 K, and Fe's current a polarisation of 21%, against 77% measured in a film (arXiv:2412.20531)."}, "notes": ["It's in PBEsol since we don't run r²SCAN's linear response on magnets.", "The remaining notes are on the crystal's structure and ground state.", "A non-collinear magnetic order, of which none was calculated, may be lower.", "r²SCAN can give a metal moments that are too large, or that the real one lacks, and can choose the wrong order.", "r²SCAN's large moments on Mn made several metals' volumes over 5% too large in our tests."], "caution": "Some of these results are doubtful; see the notes after them.", "values": {"resistivity_300K_microohm_cm": null}, "structure": {"cell": {"a": 6.649, "c": 3.618}, "sites": [["Nb", "3f", 0.4113, 0, 0], ["Mn", "3g", 0.7486, 0, 0.5], ["Ge", "1a", 0, 0, 0], ["Ge", "2d", "1/3", "2/3", 0.5]], "relaxed_in": "r²SCAN", "starting_structure": "a measured one from the Crystallography Open Database"}, "ground_state": {"method": "r²SCAN", "program": "dft", "energy_above_hull_meV_per_atom": 0, "magnetic_order": "antiferromagnetic"}, "notes_on_the_results": {"notes": ["No value is given. PBEsol loses or turns 65% of its moments, so the response would be of another state than the ground state's. Either state may be the real one.", "In PBEsol it has an imaginary harmonic phonon, of 3.4i meV at q = (0, 0, 0.33) in the reciprocal axes of the cell that is given, as folded into the magnetic cell's zone. In this magnetic order the crystal may distort, or be held by its atoms' own motion, or the functional may be wrong. A mode this small can also come from too few k-points. In that phonon, Mn has 54% of the atoms' mean square displacement, Ge 30% and Nb 15%. That displacement is 54% along c and 46% in the plane of a and b. Of the mean square motion between Mn and its nearest neighbours (Ge), 3% is along the bonds and the rest across them. The run stops at the first phonon past about 2.5i meV, so any that it hadn't reached may be more strongly imaginary.", "The run wasn't on the structure given, but on the one to which it relaxes again in PBEsol.", "The remaining notes are on the crystal's structure and ground state.", "In its magnetic order, a distortion shifts atoms by up to 0.02 Å, which is averaged out in the structure that is given."]}, "run_times": {"this_property": ["PBEsol single point, 2 runs (18 atoms, spin-polarised): 18 s (36 k-points) and 2.0 min (360 k-points) on 4 vCPUs (Intel Xeon 6975P-C).", "PBEsol relaxation (18 atoms, 150 k-points, spin-polarised, 7 steps): 47 s on 16 vCPUs (Intel Xeon).", "PBEsol DFPT electron–phonon coupling with its ground state and Boltzmann resistivity, stopped early after an imaginary phonon (18 atoms, 162 k-points, 6-point q-mesh, spin-polarised): 73 min on 60 vCPUs (Intel Xeon).", "Together these used 73 vCPU-hours."]}}